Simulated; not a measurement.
{"step": "SiH4* → SiH3* + H*", "covered_by": "iPr-amd*, 2 in the cell, or 1.3 a nm²", "abbreviations": {"iPr-amd": "N,N'-diisopropylacetamidinate, C8H17N2"}, "face": "CoSi(100)", "about": "Part of a network of reactions for the thermal atomic layer deposition of CoSi on itself. The slab was cut from the crystal at rev-vdW-DF2's lattice (a = 4.419 Å), and is 7.5 Å thick, with its lowest 50% of atoms held and Co and Si outermost. In rev-vdW-DF2 it had the lowest surface energy, by only 1 to 3%, of 29 endings of 6 low-index faces that aren't polar, each in its smallest cell, at chemical potentials midway between those of the film's equilibria with its two neighbouring solids. In rev-vdW-DF2's tests of this slab with Cl, CO and an adatom, a finer k-mesh than the energies' moved an energy of adsorption by up to 0.008 eV (0.5%), a wider cell (where the site was the same) by 0.005 eV (0.3%), and more held layers by 0.01 eV (0.7%), where the percentages are of those energies' mean size. The clean slab has no moment in rev-vdW-DF2, but r²SCAN+rVV10 has a magnetic state that is 20 meV an atom lower, which isn't used.", "method": "Plane-wave PAW DFT in our DFT code. rev-vdW-DF2 made the structures and vibrations, from starts that learned potentials proposed, and r²SCAN+rVV10, optB88-vdW and RPBE are single points on those structures. optB88-vdW is close kin to rev-vdW-DF2, so their agreement shows little. RPBE has no dispersion, so it binds large fragments too weakly, to the slab and to each other. A star marks what is adsorbed. Energies are electronic, with no zero-point energy unless they say so. PET-MAD ran with D3 dispersion. The slab is Co64Si64, with its lowest 64 atoms held, in a cell of 1.56 nm² by 25 Å, with a dipole correction. Its k-mesh is 2×2 shifted for structures and 2×2 shifted for energies, which are extrapolated from a Gaussian smearing of 0.2 eV. Each energy had a search for lower electronic states. rev-vdW-DF2's also tested for a magnet, and the other methods have spin only where it found one. In a bond or a structure the slab's atoms are marked (s) and the layer's (l), and z is from the slab's highest atom under the layer alone. Atoms count as bonded within 1.22 times the sum of their covalent radii plus 0.1 Å, and hollows of different stacking aren't told apart. Wavenumbers are with the slab held still, so by the reduced mass the stretch of a bond to one of its atoms is too low, by up to about half where that atom is much the lighter. The layer is held still too, so the stretch of a heavy atom's bond to one of its light atoms can be several times too low. The layer's copies are spectators, and whatever the equation names is added to them. Every structure has that same count, which stay whole on the slab but are arranged anew, and its energy is taken against the layer alone, as its own search arranged it, which needn't be the lowest way. What is added can squeeze the spectators into the rest of a small cell, which can cost more than on a wide face at this coverage. Only a metal atom that is added, bare or in a complex, may bond to spectators, and not if one of its ligands is their like. Any other bond to one counts as another species, and so as another step. Whether such a layer would form, or last at a process's temperature, isn't tested here. Each reactant and product is at its lowest found, in a cell of its own with the whole layer. But SiH4* was sought by landing the free molecule, so a lower form may lie behind a barrier. A path may pass through such a form, and the values still count from the given one.", "the_layer_alone_in_rev-vdW-DF2": {"copies_by_their_bonds": {"N to 1 Co; N to 1 Si": 2}}, "search": "The learned potential PET-MAD began 18 scans and 40 guesses with the bonds half made, tried tops in 64 further arrangements of the spectators, and refined the lowest. DFT tried 3 of its lowest paths, and a lower one may exist. Moves between sites, of the spectators too, are taken to be faster than the step.", "known_errors": ["Against 15 barriers of small molecules on Ru, Rh, Ir and NiAl, derived from measurements (three are those of functionals that match molecular beams, one of them RPBE), the mean absolute error was 0.41 eV (46% of the mean size) in rev-vdW-DF2, 0.50 (55%) in r²SCAN+rVV10, 0.35 (39%) in optB88-vdW and 0.16 (18%) in RPBE. On average rev-vdW-DF2 put the 7 from the gas 0.56 eV (77%) too low, the 5 splittings on the surface 0.29 eV (31%) too low and the 3 recombinations 0.28 eV (22%) too high. In rev-vdW-DF2, 29 differences between them of over 0.2 eV (0.87 on average) were 58% off, and 86% had the right sign. So rev-vdW-DF2 missed our pass mark (0.2 eV and 25%, with differences under 50% off and 85% right in sign). RPBE met it. Trends between faces are barely tested. No measured case had a halogen, a precursor or a large ligand, or was on Mo or a silicide.", "That check is of clean faces. Among spectators only two values were checked, water's binding among O on Ru and CO's barrier to burning among O on Rh (with 0.44 of a layer, against the measured 0.5), and the mean absolute error was 0.18 eV (20% of the mean size) in rev-vdW-DF2, 0.33 (37%) in r²SCAN+rVV10, 0.18 (21%) in optB88-vdW and 0.27 (30%) in RPBE. These are too few for a pass.", "A lower arrangement may exist. A fragment that is no step's reactant has seldom had such a start.", "Of 161 random states and tops on covered faces, a search twice as long from another seed found one lower by over 0.1 eV for 29 (18%), by 1.12 eV at most, and only a higher one for 25. It found one for 1 of the 2 that had none.", "In 14 random cases with no spin in the narrower cells, VASP's r²SCAN+rVV10 gave the saddles' heights over their two ends within 0.008 eV of this program's on average (1.0% of their mean size), and 0.04 eV at worst."], "outcome": "The top is a saddle that was converged on DFT's forces, with a negative curvature along its mode. DFT relaxations from its two sides gave the structures before and after it. Those could stop at 0.05 eV/Å, so either may be a shelf and no true minimum. The saddle's mode hardly changes the reacting Si–H distance, so it's mainly another motion, such as a turn, a slide or an approach to the slab.", "top_above_the_reactants_eV": {"covered": {"rev-vdW-DF2": 0.05, "r²SCAN+rVV10": 0.06, "optB88-vdW": 0.08, "RPBE": 0.03, "range": "0.05 eV, of values near zero (0.03 eV without RPBE)"}}, "top_above_the_free_molecule_eV": {"covered": {"rev-vdW-DF2": -1.09, "r²SCAN+rVV10": -1.28, "optB88-vdW": -1.01, "RPBE": -0.24, "range": "1.04 eV, 115% of their mean size (0.27 eV without RPBE)", "signs": "agree"}, "clean": {"rev-vdW-DF2": -0.98, "r²SCAN+rVV10": -1.15, "optB88-vdW": -0.89, "RPBE": -0.4}}, "top_above_the_products_eV": {"covered": {"rev-vdW-DF2": 0.52, "r²SCAN+rVV10": 0.64, "optB88-vdW": 0.41, "RPBE": 0.51, "range": "0.23 eV, 44% of their mean size (0.23 eV without RPBE)"}, "clean": {"rev-vdW-DF2": 0.45, "r²SCAN+rVV10": 0.59, "optB88-vdW": 0.33, "RPBE": 0.37}}, "reaction_energy_eV": {"covered": {"rev-vdW-DF2": -0.47, "r²SCAN+rVV10": -0.58, "optB88-vdW": -0.34, "RPBE": -0.47, "range": "0.24 eV, 52% of their mean size (0.24 eV without RPBE)", "signs": "agree"}}, "rise_of_the_top_from_the_clean_face_eV": {"rev-vdW-DF2": -0.11, "r²SCAN+rVV10": -0.13, "optB88-vdW": -0.12, "RPBE": 0.16, "range": "0.29 eV, 223% of their mean size (0.02 eV without RPBE)", "signs": "differ, but only by RPBE's"}, "entrance": "PET-MAD pressed the molecule through the layer onto the slab and lifted it off in several ways, and DFT relaxed only the highest point of the lowest one or two, with the height of its centre held and springs that keep its bonds from stretching far, which can raise it. A point whose layer then moved by over 0.8 Å is passed over, so the easiest way in may be lower. It lay 6.4 Å from the slab, and at -0.08 eV against the free molecule in rev-vdW-DF2. So no clear barrier over the gas was seen, but the potential may hide one further in. The layer moved by up to 0.5 Å in that relaxation, so a point further in may lie higher.", "rates": {"about": "By transition-state theory, at kT/h over the highest in free energy of the top and the two sides, with no tunnelling, diffusion or count of equivalent paths. Where two fragments meet, a constant is per site, and is to be multiplied by both coverages. The adsorbate's atoms vibrate harmonically on a rigid slab, with imaginary modes and those under 50 cm⁻¹ raised to that, which understates the entropy of what is loosely bound. They leave out the layer's own vibrations and the entropy of its arrangements.", "°C": [200, 300, 400], "forward": {"rev-vdW-DF2_zero_point_change_to_the_top_eV": -0.04, "rev-vdW-DF2_prefactor_over_the_top_at_300_°C_per_s": "2.3e+12", "log10_rate_constant_per_s": {"rev-vdW-DF2": [12.2, 12.2, 12.3], "r²SCAN+rVV10": [12.1, 12.2, 12.2], "optB88-vdW": [11.9, 12.0, 12.1], "RPBE": [12.4, 12.4, 12.4], "range": [0.5, 0.4, 0.3], "range_without_RPBE": [0.3, 0.2, 0.2]}}, "backward": {"rev-vdW-DF2_zero_point_change_to_the_top_eV": 0.0, "rev-vdW-DF2_prefactor_over_the_top_at_300_°C_per_s": "6.8e+12", "log10_rate_constant_per_s": {"rev-vdW-DF2": [7.2, 8.2, 8.9], "r²SCAN+rVV10": [6.0, 7.2, 8.1], "optB88-vdW": [8.4, 9.2, 9.8], "RPBE": [7.4, 8.4, 9.0], "range": [2.4, 2.0, 1.7], "range_without_RPBE": [2.4, 2.0, 1.7]}}, "from_the_gas": {"about": "Of an ideal gas that is trapped at every collision, and then either leaves or takes this step, on 15 sites a nm². It assumes a free way to where the path begins, which may be a ready hole in the layer, so the real chance may be orders of magnitude lower.", "collisions_per_site_and_s_at_10_Pa": [14000.0, 13000.0, 12000.0], "log10_chance_per_collision_if_the_way_in_is_free": {"rev-vdW-DF2": [0.0, 0.0, 0.0], "r²SCAN+rVV10": [0.0, 0.0, 0.0], "optB88-vdW": [0.0, 0.0, 0.0], "RPBE": [-0.9, -1.3, -1.5], "range": [0.9, 1.3, 1.5], "range_without_RPBE": [0.0, 0.0, 0.0]}}}, "in_rev-vdW-DF2": {"apart": {"SiH4*": "Si to 1 Co; H to 1 Co", "H*": "H to 1 Co and 1 Si", "SiH3*": "Si to 2 Co and 2 Si; H to 1 Co"}, "along_the_path": {"before": {"eV_against_the_top_on_the_structures_mesh": -0.03, "parting_Si1–H2_Å": 1.86, "bonded": "Si to 1 Co; H to 1 Co"}, "top": {"eV_against_the_top_on_the_structures_mesh": 0.0, "parting_Si1–H2_Å": 1.92, "bonded": "Si to 1 Co and 1 Si; H to 1 Co"}, "after": {"eV_against_the_top_on_the_structures_mesh": -0.17, "parting_Si1–H2_Å": 2.36, "bonded": "Si to 2 Co and 1 Si; H to 1 Co (×2)"}}, "at_the_top": {"bonds_to_the_slab_Å": {"Si1–Co(s)": [2.28], "Si1–Si(s)": [2.86], "H2–Co(s)": [1.52]}, "own_bonds_Å": {"Si1–H3": 1.58, "Si1–H4": 1.51, "Si1–H5": 1.51}, "bader_charge_e": -0.15, "bader_charges_e": {"Si1": 2.04, "H2": -0.27, "H3": -0.61, "H4": -0.66, "H5": -0.66}, "work_function_eV": {"the_layer_alone": 3.44, "with_it": 3.54}, "wavenumbers_cm-1": "65 131 260 279 464 521 569 710 876 895 896 1561 1857 2059 2065", "to_the_nearest_spectators_Å": ["H2–H(l) 2.09", "H5–H(l) 2.30"], "structure_Å": "Si1 0.00 0.00 1.82; H2 1.22 1.41 1.38; H3 -1.18 -0.99 1.50; H4 -0.65 0.91 2.82; H5 0.90 -0.89 2.64; Si(s) -0.70 -0.43 -0.92; Co(s) 0.89 0.99 -0.04; H(l) 3.00 2.45 1.67; H(l) 2.82 -1.99 3.24"}}, "notes": ["Some of the clean face's values are from a cell of another width.", "On the clean face, the saddle's mode hardly changes the reacting Si–H distance, so it's mainly another motion, such as a turn, a slide or an approach to the slab."], "doubts": ["Some of these results are doubtful; see the notes after them."], "notes_on_the_results": {"doubts": ["On PET-MAD 16 of 56 starts of SiH4* broke up, so it may split where it reaches the slab, as most of those starts put it in a ready hole in the layer. Its state is only the lowest that stayed whole.", "On a rigid slab the saddle has no imaginary mode, so its lowest one is left out of the rates."]}, "run_times": ["a search for a fragment's layers with the learned potential PET-MAD (236 atoms): 4,004 s on 16 vCPUs (AMD EPYC).", "anneals by molecular dynamics, and relaxations with a learned potential, and not DFT (182 atoms): 47 s on one shared H100.", "relaxations with a learned potential, and not DFT (182 atoms): 3 s on one shared H100.", "rev-vdW-DF2 relaxation of a slab in our DFT code, 4 runs (182 atoms): 355 to 525 s each on 16 vCPUs (AMD EPYC).", "rev-vdW-DF2 single point on a slab in our DFT code, with a search for lower electronic states, 3 runs (182 to 187 atoms): 168 to 4,978 s each on 16 vCPUs (AMD EPYC, Intel Xeon).", "a search for a fragment's poses with the learned potential PET-MAD (133 atoms): 581 s on 16 vCPUs (AMD EPYC).", "a search for a step's saddles with the learned potential PET-MAD, 2 runs (133 to 187 atoms): 1,273 to 2,832 s each on 16 vCPUs (AMD EPYC).", "a search for a fragment's poses among spectators with the learned potential PET-MAD (187 atoms): 1,621 s on 16 vCPUs (AMD EPYC).", "rev-vdW-DF2 search for a saddle and its ends in our DFT code, with the learned potential PET-MAD choosing the steps (187 atoms): 4,514 s on 16 vCPUs (Intel Xeon).", "r²SCAN+rVV10 single point on a slab in our DFT code, with a search for lower electronic states, 2 runs (182 to 187 atoms): 367 to 472 s each on 16 vCPUs (AMD EPYC).", "optB88-vdW single point on a slab in our DFT code, with a search for lower electronic states, 2 runs (182 to 187 atoms): 57 to 71 s each on 16 vCPUs (AMD EPYC).", "RPBE single point on a slab in our DFT code, with a search for lower electronic states, 2 runs (182 to 187 atoms): 44 to 56 s each on 16 vCPUs (AMD EPYC).", "rev-vdW-DF2 force constants of an adsorbate by finite differences in our DFT code (187 atoms): 842 s on 16 vCPUs (AMD EPYC)."]}